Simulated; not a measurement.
{"formula": "V3CAs", "space_group": "Cmcm", "property": "phonon-limited electrical resistivity", "method": {"name": "An attempt at harmonic phonons and their coupling to the electrons by linear response in r²SCAN, without spin–orbit coupling", "program": "dft", "known_error": "In our tests, several metals that have been made had an imaginary phonon in PBEsol, and of the 48 that didn't, three had one in r²SCAN."}, "values": {"resistivity_300K_microohm_cm": null}, "structure": {"cell": {"a": 3.13, "b": 10.026, "c": 7.634}, "sites": [["V", "4c", 0, 0.0453, 0.25], ["V", "8f", 0, 0.3732, 0.052], ["C", "4a", 0, 0, 0], ["As", "4c", 0, 0.7418, 0.25]], "relaxed_in": "r²SCAN", "starting_structure": "a measured one from the Crystallography Open Database"}, "ground_state": {"method": "r²SCAN", "program": "dft", "energy_above_hull_meV_per_atom": 23, "magnetic_order": "none"}, "notes_on_the_results": {"notes": ["No value is given. In r²SCAN it has an imaginary harmonic phonon, of 7.7i meV at q = (0.33, 1, 0) in the reciprocal axes of the cell that is given. The crystal may distort, or be held by its atoms' own motion, or the functional may be wrong. In that phonon, V has 75% of the atoms' mean square displacement and As 18%. That displacement is 77% along b and 20% along a. Of the mean square motion between V and its nearest neighbours (C), 3% is along the bonds and the rest across them."]}, "run_times": {"this_property": ["r²SCAN single point, 2 runs (10 atoms): 5 s (96 k-points) and 14 s (800 k-points) on 4 vCPUs.", "r²SCAN relaxation (10 atoms, 324 k-points, 3 steps): 26 s on 4 vCPUs (Intel Xeon Platinum 8124M).", "r²SCAN DFPT electron–phonon coupling with its ground state, Boltzmann resistivity and Eliashberg equations, stopped early after an imaginary phonon (10 atoms, 324 k-points, 12-point q-mesh): 3.0 min on 60 vCPUs (Intel Xeon).", "Together these used 3.1 vCPU-hours."]}}